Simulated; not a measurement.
{"formula": "AgSbS2", "space_group": "C2/c", "property": "point defect", "of": {"defect": "Sb on Ag's site", "site": ["Ag", "4e", 0, 0.4918, 0.25]}, "method": {"name": "HSE06 supercell at one k-point, with the atoms held where r²SCAN left them after a search in PBEsol, and corrected for its size", "program": "VASP 6.6.1, with our DFT code for the band gap and the permittivities, and pydefect 0.10.1 for the correction", "known_error": "This sort of defect wasn't checked systematically, but donors' levels deeper than 0.1 eV were 0.3 eV from measured ones on average, and anion vacancies' 0.5 eV."}, "notes": ["The remaining notes are on the crystal's structure and ground state.", "r²SCAN puts Cu's and Ag's filled d levels too high, so such a compound's gap is typically 0.6 to 1.1 eV too narrow, and can close."], "caution": "Some of these results are doubtful; see the notes after them.", "values": {"host_band_gap_eV": 2.12, "stable_charges": [2, 0, -1, -2], "transition_levels": [{"charges": "+2/0", "above_valence_band_eV": 1.06, "below_conduction_band_eV": 1.06}, {"charges": "0/-1", "above_valence_band_eV": 1.66, "below_conduction_band_eV": 0.46}, {"charges": "-1/-2", "above_valence_band_eV": 1.72, "below_conduction_band_eV": 0.4}]}, "structure": {"cell": {"a": 12.796, "b": 4.627, "c": 13.274, "beta": 98.65}, "sites": [["Ag", "4a", 0, 0, 0], ["Ag", "4e", 0, 0.4918, 0.25], ["Sb", "8f", 0.2451, 0.0244, 0.8722], ["S", "8f", 0.1087, 0.3075, 0.4142], ["S", "8f", 0.1439, 0.1522, 0.699]], "relaxed_in": "r²SCAN", "starting_structure": "a measured one from the Crystallography Open Database"}, "ground_state": {"method": "r²SCAN", "program": "our DFT code", "energy_above_hull_meV_per_atom": 0, "magnetic_order": "none"}, "notes_on_the_results": {"notes": ["Charges from +4 to −2 were calculated, in a supercell of 80 atoms whose images lie 12.8 Å apart. There, at one mean-value k-point, away from Γ, VASP relaxed 25 defect structures with PBEsol, and then, with r²SCAN, the best at each charge that the defect held. A relaxation stops, often at its first step in the second functional, once it is predicted to gain under 4 meV more in the first or 8 meV in the second, and that gain is counted. One that runs out of steps may have up to 50 meV left. The size correction (after Kumagai and Oba) uses a static permittivity of 11 to 21 by axis. Of two sites it is on the one that is lowest at a charge of +4, by 0.04 eV in PBEsol. Its other charges were started only there, and on another site its levels may differ.", "VASP then ran HSE06 on five of the defect's structures and on the perfect cell, with the atoms held. Those are the states that were stable in r²SCAN or might become so, and the hybrid hasn't tested any other charge. The valence-band top is the perfect cell's highest level, moved by r²SCAN's step from its k-point to the true top, and the gap of 2.1 eV is HSE06's by our DFT code. These values leave out spin–orbit coupling, which narrows the ground state's gap by 0.03 eV.", "As the Fermi level rises through the gap, the defect's charge goes from +2 to 0, then −1, then −2. (+2/0) lies 1.06 eV above the valence-band top and 1.06 eV below the conduction-band bottom. It takes more than one electron at once (negative U), and there the charge +1 lies 0.11 eV higher. (0/−1) lies 1.66 eV above the valence-band top and 0.46 eV below the conduction-band bottom. (−1/−2) lies 1.72 eV above the valence-band top and 0.40 eV below the conduction-band bottom.", "Counting from the valence-band top, the study from r²SCAN's energies, in the same gap, has (+2/0) at 1.08 eV; (0/−1) at 1.64 eV; (−1/−2) at 1.65 eV.", "At a charge of +2, it has 4 S at 2.58 to 2.72 Å, where Ag had 4 S at 2.55 to 2.63 Å, and lies 0.4 Å off the site. At a charge of 0, it has 3 S at 2.52 to 2.92 Å and 1 Sb at 3.04 Å, where Ag had 4 S at 2.55 to 2.63 Å (of which 1 S is now 3.36 Å away), and lies 0.7 Å off the site, and one S atom has moved 0.9 Å off its site. At a charge of −1, with one unpaired electron and 50% of the atoms' spin on one Sb, it has 1 S at 2.45 Å, 1 Sb at 2.90 Å and 1 Ag at 2.96 Å, where Ag had 4 S at 2.55 to 2.63 Å (of which 3 S are now 3.10 to 3.48 Å away), and lies 1.3 Å off the site, and one S atom has moved 1.1 Å off its site. At a charge of −2, it has 2 S at 2.53 to 3.06 Å and 2 Ag at 2.73 to 2.80 Å, where Ag had 4 S at 2.55 to 2.63 Å (of which 2 S are now 3.52 to 3.86 Å away), and lies 1.4 Å off the site, and one S atom has moved 1.3 Å away from the defect's site.", "At a charge of −2 at least one starting structure didn't settle, or rearranged the whole cell, and is left out.", "Places off the site weren't searched at a charge of +4, and so small an ion may lie lower at one. Only the nearest neighbours are listed, so longer bonds may be left out.", "The charge −1 is stable by only 0.03 eV, which is within this method's error, so it may not be stable at all.", "The remaining notes are on the crystal's structure and ground state.", "Learned potentials relaxed some other structures of this formula and put them higher, and DFT didn't calculate them, so one may still be lower."]}, "run_times": {"this_property": ["Our DFT code, r²SCAN single point (16 atoms, 30 k-points): 12 s on 4 vCPUs (AMD EPYC).", "Our DFT code, HSE06 single point with band energies (16 atoms, 30 k-points, bands at 4 k-points): 2.3 min on 16 vCPUs (AMD EPYC).", "Our DFT code, r²SCAN single point with band energies (16 atoms, 60 k-points, bands at 4 k-points): 20 s on 4 vCPUs (AMD EPYC).", "Our DFT code, r²SCAN DFPT Γ-point phonons, permittivity and Born charges with their ground state (16 atoms, 40 k-points, further k-points of its own for the field's response): 3.3 min on 16 vCPUs (AMD EPYC).", "pydefect, finite-size charge corrections, 28 runs: 2 to 3 s each on 4 vCPUs, summing to 60 s.", "Its runs, timed or not, include those on the perfect crystal, and the semilocal search for the defect's structures."]}}